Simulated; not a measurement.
{"formula": "C8H12N8O5", "space_group": "P-1", "property": "spin–orbit splittings at the band edges", "method": {"name": "r²SCAN with spin–orbit coupling", "program": "dft", "known_error": "In our tests on 11 semiconductors with no atom heavier than tellurium, r²SCAN's split-off energies were typically 5% under the measured ones (in Carrier and Wei, arXiv:cond-mat/0403409), while its gaps are usually too narrow, and its spin splittings have had only one test against measurement (Sakano et al., arXiv:1205.3005)."}, "notes": ["The bands, and so the gap, were made self-consistent with spin–orbit coupling, with no atom moved.", "The crystal has an inversion, which with time reversal keeps every level twofold, so no band's spins are split.", "Coordinates of k are in the reciprocal axes of the conventional cell.", "The remaining notes are on the crystal's structure and ground state.", "In a crystal of molecules, the gap in r²SCAN+rVV10 was typically 35 to 45% narrower than by G₀W₀ in our tests."], "structure": {"cell": {"a": 7.992, "b": 8.152, "c": 9.688, "alpha": 112.22, "beta": 99.64, "gamma": 97.64}, "sites": [["C", "2i", 0.0694, 0.195, 0.234], ["C", "2i", 0.1464, 0.8411, 0.4247], ["C", "2i", 0.2067, 0.7038, 0.0264], ["C", "2i", 0.2265, 0.8503, 0.2966], ["C", "2i", 0.2361, 0.4585, 0.4431], ["C", "2i", 0.2907, 0.3782, 0.2075], ["C", "2i", 0.3609, 0.9844, 0.3179], ["C", "2i", 0.4215, 0.9859, 0.1874], ["H", "2i", 0.0443, 0.2781, 0.4636], ["H", "2i", 0.0505, 0.6155, 0.1446], ["H", "2i", 0.0966, 0.0392, 0.9274], ["H", "2i", 0.1322, 0.9598, 0.7398], ["H", "2i", 0.1879, 0.5317, 0.6558], ["H", "2i", 0.2189, 0.3249, 0.7688], ["H", "2i", 0.3072, 0.1687, 0.6975], ["H", "2i", 0.3526, 0.6825, 0.642], ["H", "2i", 0.3572, 0.3359, 0.0036], ["H", "2i", 0.3811, 0.8457, 0.9546], ["H", "2i", 0.4202, 0.0912, 0.4302], ["H", "2i", 0.4854, 0.5257, 0.1653], ["O", "2i", 0.0088, 0.7218, 0.3827], ["O", "2i", 0.1416, 0.579, 0.8994], ["O", "2i", 0.2203, 0.9483, 0.5591], ["O", "2i", 0.3241, 0.2817, 0.7883], ["O", "2i", 0.4616, 0.8954, 0.8093], ["N", "2i", 0.0627, 0.9462, 0.8154], ["N", "2i", 0.1069, 0.3066, 0.3855], ["N", "2i", 0.1512, 0.7155, 0.1552], ["N", "2i", 0.162, 0.2258, 0.1413], ["N", "2i", 0.2608, 0.5647, 0.5905], ["N", "2i", 0.3303, 0.4987, 0.3557], ["N", "2i", 0.34, 0.8423, 0.049], ["N", "2i", 0.3862, 0.4138, 0.1184]], "relaxed_in": "r²SCAN+rVV10", "starting_structure": "a measured one from the Crystallography Open Database"}, "values": {"r²SCAN_gap_without_the_coupling_eV": 3.33, "r²SCAN_gap_with_the_coupling_eV": 3.33, "valence_top_at": "zone-boundary point k = (0, 0, 0.5)", "conduction_bottom_at": "zone-boundary point k = (0.5, 0, −0.5)", "valence_spin_splitting_meV": 0, "valence_spin_splitting_coefficient_α_eV_Å": 0, "conduction_spin_splitting_meV": 0, "conduction_spin_splitting_coefficient_α_eV_Å": 0}, "ground_state": {"method": "r²SCAN+rVV10", "program": "dft", "energy_above_hull_meV_per_atom": 53, "magnetic_order": "none"}, "notes_on_the_results": {"notes": ["Without the coupling, neither edge is a threefold level that lies clear of the other bands, so no split-off energy is given."]}, "run_times": {"this_property": ["r²SCAN single point, 2 runs (66 atoms): 11 s (80 k-points) and 21 s (18 k-points) on 16 vCPUs.", "r²SCAN single point with band energies, 3 runs (66 atoms, 18 k-points): from 17 s (bands at 15 k-points) to 37 s (bands at 84 k-points) on 16 vCPUs (Intel Xeon), summing to 80 s.", "r²SCAN+SOC single point with band energies (66 atoms, 18 k-points, with a search for the band edges over many further k-points): 30 s on 16 vCPUs (Intel Xeon).", "Together these used 38 vCPU-minutes."]}}